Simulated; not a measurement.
{"formula": "HfTiCo2Ir2Zn2", "space_group": "P-4m2", "property": "Bader charges", "method": {"name": "r²SCAN, with Bader's analysis of the density", "program": "our DFT code", "known_error": "In our tests on over 100 crystals, our DFT code's and VASP's mean charges of an element differed by 0.01 e in the median, and by about 0.3 e at most, in perchlorates, where our DFT code's match a calculation with all the electrons."}, "notes": ["Sites are numbered by element in the order of the structure's list, and are given only where an element's atoms differ by 0.05 e or more.", "A Bader charge is not an oxidation state: in a salt it's usually smaller, and in an alloy it also counts how the atoms share the space.", "Our own script averages the atoms' charges, and gives any maximum of the density on a bond between two like atoms of a non-metal or metalloid to those atoms.", "Electrons between the atoms, as in an electride, count as an atom's unless the density has a maximum there.", "The values leave out spin–orbit coupling.", "The remaining notes are on the crystal's structure and ground state.", "r²SCAN puts the magnetic metals Cr, Fe and Co too low in energy beside many of their compounds, so one that has been made can seem unstable, most of all where that element is among its competing phases.", "r²SCAN can give a metal moments that are too large, or that the real one lacks, and can choose the wrong order."], "values": {"mean_charges_e": {"Hf": 1.67, "Ti": 1.51, "Co": -0.26, "Ir": -1.61, "Zn": 0.27}, "charges_of_unlike_sites_e": {"Zn1": 0.25, "Zn2": 0.3}, "mean_basin_volumes_Å3": {"Hf": 11.9, "Ti": 9.0, "Co": 13.1, "Ir": 21.1, "Zn": 11.3}}, "structure": {"cell": {"a": 4.303, "c": 6.044}, "sites": [["Hf", "1a", 0, 0, 0], ["Ti", "1c", 0.5, 0.5, 0.5], ["Co", "2g", 0, 0.5, 0.2601], ["Ir", "2g", 0, 0.5, 0.7395], ["Zn", "1b", 0.5, 0.5, 0], ["Zn", "1d", 0, 0, 0.5]], "relaxed_in": "r²SCAN", "starting_structure": "a calculated one from the Open Quantum Materials Database"}, "ground_state": {"method": "r²SCAN", "program": "our DFT code", "energy_above_hull_meV_per_atom": 48, "magnetic_order": "antiferromagnetic"}, "run_times": {"this_property": ["Our DFT code, r²SCAN single point with Bader charges (16 atoms, 400 k-points, spin-polarised): 2.8 min on 16 vCPUs (AMD EPYC)."]}}